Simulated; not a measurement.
{"formula": "Ra2CuSi2O7", "space_group": "P-42_1m", "property": "relaxed structure and formation energy", "method": {"name": "r²SCAN+U (U = 3 eV on Cu)", "program": "dft", "known_error": "On oxides, oxysalts and halides of mono- and divalent Cu in our tests, each left out of the fit of its elements' energies, it missed measured formation enthalpies by 0.02 eV per atom on average."}, "notes": ["A learned potential took the relaxation's first steps, and DFT finished it. No distortion of lower symmetry was looked for, except any that an order of spins or orbitals brings, so the crystal may be unstable against one.", "The values with spin–orbit coupling rest on a further run, with no atom moved and the spins started along c. All the others leave it out.", "The hull is built from a list of measured and predicted phases of these elements, in the same method. Most of those were relaxed by a learned potential and then loosely by DFT, which in a few left the potential's cell as it was.", "The energies of the metals with a U, and of O₂, F₂ and Cl₂, each have a shift that is fitted to measured formation enthalpies.", "A label such as O1 counts that element's sites, in the structure's order.", "The formation energy is relative to bcc Ra, Cu's fitted energy, diamond Si and O₂'s fitted energy.", "Nearly all the compounds of Ra from which the hull is built are copies of like elements' compounds, so a missing competing phase is likelier than usual.", "Radium has no stable isotope, so this crystal is radioactive.", "In our tests on ten oxides and oxychlorides of divalent Cu, the gap in r²SCAN with a U missed measured ones by 0.4 eV on average, and was from 1.0 too narrow to 0.4 too wide.", "r²SCAN+U can choose the wrong magnetic order, or give one to a crystal that really has none."], "caution": "Some of these results are doubtful; see the notes after them.", "structure": {"cell": {"a": 8.407, "c": 5.444}, "sites": [["Ra", "4e", 0.1674, 0.6674, 0.491], ["Cu", "2a", 0, 0, 0], ["Si", "4e", 0.3664, 0.8664, 0.0215], ["O", "2c", 0, 0.5, 0.8792], ["O", "4e", 0.3659, 0.8659, 0.7271], ["O", "8f", 0.0778, 0.199, 0.8528]], "relaxed_in": "r²SCAN+U (U = 3 eV on Cu)", "before_relaxation": {"source": "a guess, made by putting other elements into another crystal's structure, with its cell estimated from like compounds, by learned potentials and a fit to DFT's volumes", "space_group": "P-42_1m", "cell": {"a": 8.52, "c": 5.332}, "sites": [["Ra", "4e", 0.1705, 0.6705, 0.4922], ["Cu", "2a", 0, 0, 0], ["Si", "4e", 0.367, 0.867, 0.027], ["O", "2c", 0, 0.5, 0.8775], ["O", "4e", 0.3672, 0.8672, 0.7235], ["O", "8f", 0.0767, 0.2033, 0.8423]]}}, "values": {"formation_energy_eV_per_atom": -2.833, "energy_above_hull_meV_per_atom": 18, "band_gap_eV": 2.27, "gap_is_direct": false, "least_direct_gap_eV": 2.29, "density_g_per_cm3": 5.9, "volume_Å3_per_atom": 16.03, "magnetic_order": "antiferromagnetic", "kind_of_order_is_decided_in_this_method": true, "net_moment_μB_per_formula_unit": 0.0, "formation_energy_with_spin_orbit_eV_per_atom": -2.833, "band_gap_with_spin_orbit_eV": 2.27, "dimensions_of_bonding": 3, "is_polar": false, "nearest_neighbours_Å": {"Si–O": 1.6, "Cu–O": 1.97, "Ra–O": 2.69}, "neighbours": {"Ra": "8 O at 2.69 to 3.06 Å", "Cu": "4 O at 1.97 Å [CuO₄, with angles of 100 and 132°]", "Si": "4 O (1 at 1.60, 2 at 1.63 and 1 at 1.68 Å) [SiO₄ tetrahedron, angles 104 to 115°]", "O1": "2 Si at 1.68 Å (142° apart) and 2 Ra at 2.90 Å", "O2": "1 Si at 1.60 Å and 3 Ra (1 at 2.69 and 2 at 2.81 Å)", "O3": "1 Si at 1.63 Å, 1 Cu at 1.97 Å (Si–O–Cu 131°) and 2 Ra at 2.86 and 3.06 Å"}, "shortest_distances_of_other_pairs_Å": {"Si–Si": 3.18, "Cu–Si": 3.28, "Ra–Si": 3.48, "Ra–Ra": 3.98}, "lowest_mixture_of_other_formulas": [{"formula": "RaSiO3", "space_group": "P2_12_12_1", "share_of_atoms": 0.833, "formation_energy_eV_per_atom": -3.259, "structure_is_by_analogy": true}, {"formula": "CuO", "space_group": "C2/c", "share_of_atoms": 0.167, "formation_energy_eV_per_atom": -0.813, "structure_is_from": "the Materials Project"}], "energy_above_that_mixture_meV_per_atom": 18}, "notes_on_the_results": {"notes": ["Through its 8 O, Ra shares a face with 1 Ra, edges with 4 Ra and 3 Si, and corners with 4 Cu and 3 Si. Through its 4 O, Cu shares corners with 8 Ra and 4 Si. Through its 4 O, Si shares edges with 3 Ra, and corners with 3 Ra, 2 Cu and 1 Si (Si–O–Si 142°).", "Another structure of this formula, one built by analogy with a form of Ba₂CuSi₂O₇, in space group C2/c, lies 8 meV per atom below the crystal. That structure has a formation energy of −2.841 eV per atom and 15.7 Å³ per atom, and is listed with 24 atoms in its primitive cell. On its own mesh of k-points, that structure's gap is 2.3 eV in r²SCAN+U (a full calculation may find another magnetic order, and a gap that differs by about 1 eV).", "The relaxed crystal is itself among the listed phases, one built by analogy with a form of Ba₂CuSi₂O₇.", "Occupations of the d shells' natural orbitals, out of 1 for each spin, with U = 3 eV on Cu: Cu, majority 1.00, 0.99 × 4 and minority 1.00, 0.99 × 3, 0.29.", "The electrons with a U may settle in several states, and this is the lowest that a search found in this cell.", "The band gap is indirect, from R to A. The least direct gap lies at R."]}, "run_times": {"relaxation_and_ground_state": ["The learned potential PET-MAD, first guess at the structure, which DFT may not use (24 atoms): 15 s on 4 vCPUs (AMD EPYC).", "r²SCAN+U single point, 8 runs (24 atoms): from 31 s (24 k-points, light settings) to 97 s (24 k-points, spin-polarised) on 4 vCPUs (Intel Xeon), summing to 8.7 min.", "r²SCAN+U single point, 6 runs (spin-polarised): from 35 s to 1.9 min (both of those: 48 atoms, 16 k-points, light settings) on 16 vCPUs (Intel Xeon), summing to 7.2 min.", "r²SCAN+U search for the lowest filling of the orbitals, 2 runs (24 atoms, 8 k-points, spin-polarised, light settings): 64 to 91 s each on 4 vCPUs (Intel Xeon).", "r²SCAN+U relaxation (24 atoms, 24 k-points, spin-polarised, 8 steps): 3.8 min on 16 vCPUs (Intel Xeon).", "r²SCAN+U single point with band energies, 3 runs (24 atoms, spin-polarised): from 32 s (16 k-points, bands at 11 k-points) to 2.4 min (175 k-points, bands at 28 k-points) on 16 vCPUs (Intel Xeon), summing to 5.4 min.", "r²SCAN+U+SOC single point with band energies (24 atoms, 16 k-points, bands at 11 k-points): 2.0 min on 16 vCPUs (Intel Xeon).", "Together these used 5.7 vCPU-hours."]}}